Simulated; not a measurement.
{"formula": "Y3TaO7", "space_group": "Cmcm", "property": "lattice thermal conductivity", "of": {"temperature_K": 300}, "method": {"name": "harmonic phonons by finite displacements in r²SCAN", "program": "Our DFT code for the forces and phonopy 4.13 for the interpolation, with our own scripts for the force constants and sums", "known_error": "In our tests of r²SCAN, 11 of 136 crystals with a measured structure had an imaginary mode, and in 7 crystals whose lowest mode was at 20i to 73i cm⁻¹, VASP's lay within 9 cm⁻¹ of it."}, "notes": ["The values leave out spin–orbit coupling.", "The remaining notes are on the crystal's structure and ground state.", "In a wide-gap oxide of Ti, V, Nb, Ta, Mo or W, the gap in r²SCAN is typically 0 to 15% below the measured edge of absorption, by our tests.", "With spin–orbit coupling a gap in r²SCAN is usually too narrow, so it needn't be nearer the real one than the gap without."], "caution": "Some of these results are doubtful; see the notes after them.", "structure": {"cell": {"a": 7.405, "b": 10.488, "c": 7.466}, "sites": [["Y", "4a", 0, 0, 0], ["Y", "8g", 0.2329, 0.267, 0.25], ["Ta", "4b", 0, 0.5, 0], ["O", "4c", 0, 0.138, 0.25], ["O", "4c", 0, 0.4342, 0.25], ["O", "4c", 0, 0.8709, 0.25], ["O", "16h", 0.1968, 0.3754, 0.532]], "relaxed_in": "r²SCAN", "starting_structure": "a calculated one from the Materials Project"}, "values": {"conductivity_W_per_m_K": null}, "ground_state": {"method": "r²SCAN", "program": "our DFT code", "energy_above_hull_meV_per_atom": 0, "magnetic_order": "none"}, "notes_on_the_results": {"notes": ["No conductivity was calculated, since the Boltzmann equation needs every phonon to be real.", "There are imaginary modes at 4 of the 6 wavevectors that were calculated. The lowest calculated mode is 69i cm⁻¹ at Γ. It has 85% of its kinetic energy on Y and 15% on O, and moves the atoms mostly along a. Y moves furthest. So the crystal would distort at 0 K, unless zero-point motion prevents it. Heat can make such a structure stable, which harmonic phonons can't show."]}, "run_times": {"this_property": ["Our DFT code, r²SCAN single point (22 atoms, 4×4×4 k-mesh): 18 s on 4 vCPUs (AMD EPYC).", "Our DFT code, r²SCAN single point, 92 runs: from 10 s (22 atoms, 4×4×4 k-mesh) to 36 s (44 atoms, 32 k-points) on 16 vCPUs, summing to 35 min.", "Our DFT code, r²SCAN DFPT permittivity and Born charges with their ground state (22 atoms, 36 k-points, further k-points of its own for the field's response): 18 s on 16 vCPUs (AMD EPYC).", "phonopy, phonon spectrum and thermal properties from given force constants (22 atoms): 5 s on 4 vCPUs (AMD EPYC).", "phonopy, phonon density of states from given force constants (22 atoms): 3 s on 4 vCPUs (AMD EPYC).", "Together these used 9.4 vCPU-hours."]}}